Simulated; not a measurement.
{"formula": "RbLi2ScCl6", "space_group": "R-3", "property": "refractive index and optical absorption", "method": {"name": "r²SCAN+rVV10 by independent particles, moved to HSE06's gap, without excitons, local fields, phonons or spin–orbit coupling", "program": "dft", "known_error": "In our tests on 54 crystals with direct gaps over 1.2 eV, it missed the refractive index measured below the gap by 3% on average, while Abbe numbers were about a quarter too high, and absorption near the edge was often only half the measured."}, "notes": ["The onsets rest on HSE06's gap, which is too narrow in such halides, and leave out excitons, which lower a real edge and so take back part of that error. In our tests on five, that gap lay from 1.5 eV under the measured edge of absorption to 0.3 above it.", "The remaining notes are on the crystal's structure and ground state.", "The gap of a halide in r²SCAN+rVV10 is typically 25 to 35% too narrow, by our tests."], "caution": "Some of these results are doubtful; see the notes after them.", "structure": {"cell": {"a": 6.336, "c": 23.138}, "sites": [["Rb", "3a", 0, 0, 0], ["Li", "6c", 0, 0, 0.1702], ["Sc", "3b", 0, 0, 0.5], ["Cl", "18f", -0.0015, 0.324, 0.5605]], "relaxed_in": "r²SCAN+rVV10", "starting_structure": "a calculated one from the Alexandria database"}, "values": {"refractive_index_at_long_wavelengths": 1.64, "electronic_permittivity": 2.68, "refractive_index_at_589_nm": 1.66, "refractive_index_at_589_nm_by_polarisation": {"across c": 1.67, "along c": 1.65}, "birefringence_at_long_wavelengths": 0.009, "birefringence_at_589_nm": 0.01, "abbe_number": 39, "onset_of_direct_absorption_at_1_per_μm_eV": 5.79, "onset_above_band_gap_eV": 0.1, "onset_of_direct_absorption_at_10_per_μm_eV": 5.86, "direct_absorption_at_589_nm_per_μm": 0, "efficiency_of_an_ideal_solar_cell_0.5_μm_thick_by_direct_absorption_percent": 0.0}, "ground_state": {"method": "r²SCAN+rVV10", "program": "dft", "energy_above_hull_meV_per_atom": 23, "magnetic_order": "none"}, "notes_on_the_results": {"notes": ["Every transition is moved up by 1.17 eV, which makes the least direct gap 5.78 eV, as in HSE06. The band gap in HSE06 is 5.69 eV, and without phonons nothing is absorbed between the two.", "The transition across r²SCAN+rVV10's least direct gap, at Γ, is weak: its Kane energy 2|p|²/m is 0.34 eV, as a mean over polarisations (0.51 across c and 0.00 along c). That is summed over the 2 transitions within about 0.03 eV of the lowest. The first transition at that point whose mean Kane energy is 1 eV or more lies 0.11 eV higher. But absorption is strong just above that gap, so the transition across the least direct gap doesn't describe the edge.", "The polarisations' onsets lie close together: their spread, from where one reaches 1 per μm to where all do, is 0.06 eV.", "Up to 13 eV, the mean ε₂, smoothed by 0.1 eV, has 6 peaks, of which the lowest in energy and the most prominent are 2.7 at 6.4 eV, 2.7 at 7.8 eV, 3.3 at 11.2 eV and 4.3 at 12.7 eV.", "Spin–orbit coupling, which is left out, narrows the band gap by 0.05 eV, and may move the onsets by as much."]}, "run_times": {"this_property": ["HSE06 single point with band energies (10 atoms, 25 k-points, bands at 5 k-points): 13 s on 16 vCPUs (Intel Xeon).", "r²SCAN+rVV10 single point with independent-particle optics (10 atoms, 81 k-points, 88 bands, k·p interpolation between the k-points): 54 s on 4 vCPUs (Intel Xeon).", "r²SCAN+rVV10 single point with independent-particle optics (10 atoms, 81 k-points, 1 k-point for the optics, 33 empty bands): 39 s on 4 vCPUs (Intel Xeon).", "Together these used 9.7 vCPU-minutes."]}}